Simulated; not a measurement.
{"formula": "SmZn12", "space_group": "I4/mmm", "property": "phonon spectrum", "method": {"name": "harmonic phonons by finite displacements in r²SCAN", "program": "Our DFT code for the forces and phonopy 4.13 for the interpolation, with our own scripts for the force constants and sums", "known_error": "In our tests on crystals that r²SCAN makes metals without moments, the entropy at 298 K was typically 2% from the measured one and at worst 13% too low (13 crystals), the highest optical frequency at Γ, without any longitudinal shift, typically 4% and at worst 14% (14), and the zone's boundary wasn't tested."}, "notes": ["The force constants are from frozen waves at 8 distinct wavevectors, on a superlattice that is at least 17 Å across.", "The electrons are smeared by 0.15 eV, which weakens any anomaly that comes from the Fermi surface.", "The sums over the modes are given whether or not the crystal survives to each temperature, and leave out anharmonicity, thermal expansion and the electrons' part.", "The sums also lack the part of the 4f electrons that are held in the core.", "The k-points can move a metal's low modes far: in our tests a denser mesh raised one by half in one metal, and made a large imaginary one real in another.", "An instability that the Fermi surface causes between the calculated wavevectors could be missed, as could a weak one to a uniform strain.", "The Debye temperature is that of a Debye spectrum with the same mean frequency, and can lie far from the usual one, which rests on the sound waves.", "The dispersion's lines are in the reciprocal axes of the conventional cell, and run from Γ up to the wave that doubles the primitive cell. A point with * is interpolated, which is least sure for the lowest branches, and can make a real mode imaginary.", "Wavevectors q are in the reciprocal axes of the conventional cell. After ≡ comes the shortest equivalent one.", "Our tests of these vibrations against measurement had no crystal with a partly filled 4f shell in the core.", "The remaining notes are on the crystal's structure and ground state.", "Sm is calculated as trivalent, with its 4f electrons held in the core, so their moment and levels are left out. Its PAW file is pslibrary's, regenerated with an added f projector that was set by agreement with VASP."], "structure": {"cell": {"a": 8.796, "c": 5.126}, "sites": [["Sm", "2a", 0, 0, 0], ["Zn", "8f", 0.25, 0.25, 0.25], ["Zn", "8i", 0.3555, 0, 0], ["Zn", "8j", 0.2799, 0.5, 0]], "relaxed_in": "r²SCAN", "starting_structure": "a measured one from the Crystallography Open Database"}, "values": {"has_imaginary_modes": false, "highest_frequency_cm-1": 277, "optical_frequencies_at_gamma_cm-1": [63, 73, 73, 77, 81, 93, 95, 95, 99, 102, 102, 106, 123, 123, 127, 129, 130, 132, 136, 139, 139, 142, 142, 154, 164, 164, 168, 178, 183, 187, 199, 204, 209, 209, 260, 260], "frequencies_at_zone_boundary_cm-1": {"q = (1/2, 1/2, 0)": [49, 61, 67, 73, 74, 76, 85, 88, 90, 96, 97, 104, 105, 106, 107, 110, 111, 111, 114, 118, 121, 128, 135, 141, 149, 151, 159, 170, 175, 176, 184, 186, 187, 189, 195, 205, 217, 259, 261], "q = (0, 0, 1) ≡ (1, 0, 0)": [53, 53, 68, 69, 71, 77, 77, 78, 88, 91, 91, 94, 94, 100, 103, 103, 120, 132, 132, 136, 138, 140, 146, 147, 147, 150, 150, 156, 157, 181, 183, 184, 184, 186, 189, 189, 223, 237, 277], "q = (1/2, 0, 1/2)": [54, 60, 61, 71, 72, 75, 84, 85, 86, 90, 98, 102, 103, 104, 106, 113, 116, 117, 119, 123, 138, 138, 140, 147, 147, 150, 154, 156, 159, 177, 181, 182, 185, 186, 199, 200, 230, 231, 246]}, "dispersion_cm-1": {"(ζ, 0, 0)": {"ζ = 0": [0, 0, 0, 63, 73, 73, 77, 81, 93, 95, 95, 99, 102, 102, 106, 123, 123, 127, 129, 130, 133, 136, 139, 139, 142, 142, 154, 164, 164, 168, 178, 183, 187, 199, 204, 209, 209, 260, 260], "ζ = 1/2*": [40, 44, 61, 66, 75, 83, 86, 87, 88, 89, 94, 96, 98, 104, 107, 108, 109, 122, 123, 124, 135, 138, 142, 142, 143, 148, 157, 161, 178, 178, 178, 181, 186, 194, 194, 201, 219, 249, 269], "ζ = 1": [53, 53, 68, 69, 71, 77, 77, 78, 88, 91, 91, 94, 94, 100, 103, 103, 120, 132, 132, 136, 138, 140, 146, 147, 147, 150, 150, 156, 157, 181, 183, 184, 184, 186, 189, 189, 223, 237, 277]}, "(ζ, ζ, 0)": {"ζ = 0": [0, 0, 0, 63, 73, 73, 77, 81, 93, 95, 95, 99, 102, 102, 106, 123, 123, 127, 129, 130, 133, 136, 139, 139, 142, 142, 154, 164, 164, 168, 178, 183, 187, 199, 204, 209, 209, 260, 260], "ζ = 1/4*": [31, 41, 59, 65, 67, 73, 80, 87, 88, 95, 96, 98, 103, 103, 107, 114, 120, 120, 120, 125, 133, 134, 136, 138, 143, 155, 157, 161, 169, 174, 184, 184, 185, 195, 198, 207, 215, 259, 261], "ζ = 1/2": [49, 61, 67, 73, 74, 76, 85, 88, 90, 96, 97, 104, 105, 106, 107, 110, 111, 111, 114, 118, 121, 128, 135, 141, 149, 151, 159, 170, 175, 176, 184, 186, 187, 189, 195, 205, 217, 259, 261]}, "(0, 0, ζ)": {"ζ = 0": [0, 0, 0, 63, 73, 73, 77, 81, 93, 95, 95, 99, 102, 102, 106, 123, 123, 127, 129, 130, 133, 136, 139, 139, 142, 142, 154, 164, 164, 168, 178, 183, 187, 199, 204, 209, 209, 260, 260], "ζ = 1/2*": [55, 57, 57, 74, 79, 81, 81, 88, 88, 89, 91, 92, 105, 105, 108, 108, 108, 116, 127, 127, 134, 140, 141, 141, 141, 146, 157, 160, 160, 174, 183, 184, 192, 192, 202, 203, 229, 229, 245], "ζ = 1": [53, 53, 68, 69, 71, 77, 77, 78, 88, 91, 91, 94, 94, 100, 103, 103, 120, 132, 132, 136, 138, 140, 146, 147, 147, 150, 150, 156, 157, 181, 183, 184, 184, 186, 189, 189, 223, 237, 277]}}, "density_of_states": {"bin_width_cm-1": 20, "percent_of_modes": [0, 1, 5, 10, 16, 15, 12, 13, 7, 12, 4, 3, 3, 1]}, "mean_frequency_cm-1": 133, "mean_frequency_by_element_cm-1": {"Sm": 114, "Zn": 135}, "debye_temperature_of_the_mean_frequency_K": 256, "widest_gap_cm-1": 0, "zero_point_energy_meV_per_atom": 24.8, "vibrational_free_energy_meV_per_atom": {"50 K": 24, "100 K": 19, "200 K": -4, "298 K": -39, "600 K": -189, "1000 K": -447}, "vibrational_entropy_J_per_K_mol_atoms": {"50 K": 4.7, "100 K": 14.5, "200 K": 29.0, "298 K": 38.4, "600 K": 55.5, "1000 K": 68.2}, "isochoric_heat_capacity_J_per_K_mol_atoms": {"50 K": 9.7, "100 K": 18.3, "200 K": 22.9, "298 K": 24.0, "600 K": 24.7, "1000 K": 24.9}, "isochoric_specific_heat_at_298_K_J_per_g_K": 0.334, "mean_on_site_force_constant_N_per_m": {"Sm": 122, "Zn": 81}, "rms_displacement_along_one_axis_at_298_K_Å": {"Sm": 0.072, "Zn": 0.103}, "rms_displacement_along_one_axis_at_0_K_Å": {"Sm": 0.033, "Zn": 0.048}, "rms_displacement_by_axis_at_298_K_Å": {"Sm": {"c": 0.079, "perpendicular to c": 0.069}, "Zn": {"c": 0.117, "perpendicular to c": 0.096}}}, "ground_state": {"method": "r²SCAN", "program": "our DFT code", "energy_above_hull_meV_per_atom": 8, "magnetic_order_without_4f_moments": "none"}, "notes_on_the_results": {"notes": ["The zone's boundary is listed only where a wave doubles the cell. The softest mode there has 95% of its kinetic energy on Zn, and moves the atoms mostly along c. Zn moves furthest.", "The spectrum has no gap wider than 6 cm⁻¹."]}, "run_times": {"this_property": ["Our DFT code, r²SCAN single point (13 atoms, 648 k-points): 1.9 min on 4 vCPUs (Intel Xeon).", "Our DFT code, r²SCAN single point, 62 runs: from 59 s (13 atoms, 648 k-points) to 27 min (78 atoms, 108 k-points) on 16 vCPUs, summing to 9.5 h.", "phonopy, phonon spectrum and thermal properties from given force constants (13 atoms): 1 s on 4 vCPUs (AMD EPYC).", "phonopy, phonon density of states from given force constants (13 atoms): 1 s on 4 vCPUs (AMD EPYC).", "phonopy, phonon dispersion from given force constants (13 atoms): 1 s on 4 vCPUs (AMD EPYC).", "Together these used 153 vCPU-hours."]}}